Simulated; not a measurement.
{"formula": "C15H19NO4S", "space_group": "P2_1", "property": "spin–orbit splittings at the band edges", "method": {"name": "r²SCAN with spin–orbit coupling", "program": "dft", "known_error": "In our tests on 11 semiconductors with no atom heavier than tellurium, r²SCAN's split-off energies were typically 5% under the measured ones (in Carrier and Wei, arXiv:cond-mat/0403409), while its gaps are usually too narrow, and its spin splittings have had only one test against measurement (Sakano et al., arXiv:1205.3005)."}, "notes": ["The bands, and so the gap, were made self-consistent with spin–orbit coupling, with no atom moved.", "Coordinates of k are in the reciprocal axes of the conventional cell.", "The remaining notes are on the crystal's structure and ground state.", "In a crystal of molecules, the gap in r²SCAN+rVV10 was typically 35 to 45% narrower than by G₀W₀ in our tests."], "structure": {"cell": {"a": 10.097, "b": 6.126, "c": 11.821, "beta": 101.23}, "sites": [["C", "2a", 0.0065, 0.017, 0.2281], ["C", "2a", 0.018, 0.3498, 0.8533], ["C", "2a", 0.0593, 0.7168, 0.7946], ["C", "2a", 0.1001, 0.9829, 0.342], ["C", "2a", 0.1066, 0.3832, 0.9575], ["C", "2a", 0.1483, 0.7498, 0.8989], ["C", "2a", 0.1719, 0.5834, 0.9803], ["C", "2a", 0.1933, 0.7395, 0.5142], ["C", "2a", 0.2865, 0.7301, 0.4267], ["C", "2a", 0.2937, 0.5, 0.3785], ["C", "2a", 0.3082, 0.9573, 0.2618], ["C", "2a", 0.3503, 0.2754, 0.7286], ["C", "2a", 0.4379, 0.6581, 0.7618], ["C", "2a", 0.4928, 0.8663, 0.0867], ["C", "2a", 0.4679, 0.4173, 0.7858], ["H", "2a", 0.034, 0.6952, 0.1648], ["H", "2a", 0.0389, 0.8478, 0.7316], ["H", "2a", 0.114, 0.1369, 0.39], ["H", "2a", 0.124, 0.254, 0.0213], ["H", "2a", 0.1944, 0.5887, 0.563], ["H", "2a", 0.1973, 0.907, 0.917], ["H", "2a", 0.2206, 0.8762, 0.5735], ["H", "2a", 0.239, 0.6103, 0.0626], ["H", "2a", 0.2417, 0.3256, 0.2422], ["H", "2a", 0.2609, 0.316, 0.7635], ["H", "2a", 0.3295, 0.3004, 0.6354], ["H", "2a", 0.3896, 0.7735, 0.4682], ["H", "2a", 0.3378, 0.6938, 0.7788], ["H", "2a", 0.3742, 0.1032, 0.7459], ["H", "2a", 0.408, 0.9664, 0.045], ["H", "2a", 0.4391, 0.6952, 0.6716], ["H", "2a", 0.4206, 0.3979, 0.9538], ["H", "2a", 0.4663, 0.6943, 0.0743], ["H", "2a", 0.4887, 0.2626, 0.184], ["O", "2a", 0.2285, 0.478, 0.2711], ["O", "2a", 0.2736, 0.104, 0.1904], ["O", "2a", 0.3541, 0.3545, 0.437], ["O", "2a", 0.4223, 0.8443, 0.2725], ["N", "2a", 0.2334, 0.8896, 0.338], ["S", "2a", 0.0271, 0.7828, 0.4276]], "relaxed_in": "r²SCAN+rVV10", "starting_structure": "a measured one from the Crystallography Open Database"}, "values": {"r²SCAN_gap_without_the_coupling_eV": 4.11, "r²SCAN_gap_with_the_coupling_eV": 4.11, "valence_top_at": "zone-boundary point k = (0.5, 0, 0)", "conduction_bottom_at": "near k = (0.5, 0.33, 0)", "valence_spin_splitting_meV": 0, "valence_spin_splitting_coefficient_α_eV_Å": "under 0.05", "conduction_spin_splitting_meV": 0}, "ground_state": {"method": "r²SCAN+rVV10", "program": "dft", "energy_above_hull_meV_per_atom": 153, "magnetic_order": "none"}, "notes_on_the_results": {"notes": ["Without the coupling, neither edge is a threefold level that lies clear of the other bands, so no split-off energy is given.", "Spins at the valence edge: the band's two branches lie within 1 meV of each other. Near the zone-boundary point k = (0.5, 0, 0) they have no splitting that is linear in k, or one with a coefficient under 0.05 eV Å.", "Spins at the conduction edge: the band's two branches lie within 1 meV of each other. The edge lies 0.171 Å⁻¹ from the zone-boundary point k = (0.5, 0.5, 0), where time reversal makes them meet, and 33 meV lower than the band there. That is more than the splitting, so the edge has been moved by something else, and no linear coefficient describes it.", "The remaining notes are on the crystal's structure and ground state.", "Its volume ends 9% smaller than in the measured structure from which it began. The calculation leaves out thermal and zero-point expansion."]}, "run_times": {"this_property": ["r²SCAN single point, 2 runs (80 atoms): 12 s (18 k-points) and 26 s (60 k-points) on 16 vCPUs (AMD EPYC).", "r²SCAN single point with band energies, 3 runs (80 atoms, 18 k-points): from 25 s (bands at 30 k-points) to 48 s (bands at 47 k-points) on 16 vCPUs (AMD EPYC), summing to 1.7 min.", "r²SCAN+SOC single point with band energies (80 atoms, 18 k-points, with a search for the band edges over many further k-points): 2.2 min on 16 vCPUs (AMD EPYC).", "Together these used 73 vCPU-minutes."]}}